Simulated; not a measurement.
{"formula": "Cs2Hg3I8", "space_group": "Cm", "property": "electronic permittivity and Born charges", "method": {"name": "HSE06 perturbation theory, with the ions held, on the structure from r²SCAN+rVV10", "program": "dft", "known_error": "In our tests of HSE06 on 19 crystals without moments, the electronic permittivity was typically 2% from the measured one, and at worst 35% too low."}, "notes": ["Those differ slightly, which adds to the error of any difference between the runs, and can by itself fail a check.", "The indices and the reflectance, at normal incidence, hold well below the gap and above the vibrations, and the polarisability is by Clausius and Mossotti's relation. A single permittivity is a mean over directions, and the single index and the reflectance follow from the mean electronic permittivity. The principal indices are listed lowest first, and the birefringence is their spread.", "Tensors have x along a and y in the plane of a and b, and a Born tensor is that of the atom at its site's listed position, with a row for each direction of the field. An element's sites are numbered in the structure's order.", "The structure's stability wasn't tested in HSE06.", "The values leave out spin–orbit coupling.", "The remaining notes are on the crystal's structure and ground state.", "The gap of a halide in r²SCAN+rVV10 is typically 25 to 35% too narrow, by our tests.", "With spin–orbit coupling a gap in r²SCAN+rVV10 is usually too narrow, so it needn't be nearer the real one than the gap without."], "structure": {"cell": {"a": 7.37, "b": 21.858, "c": 7.665, "beta": 110.16}, "sites": [["Cs", "4b", 0, 0.1309, 0], ["Hg", "2a", 0.2257, 0, 0.5516], ["Hg", "4b", 0.3784, 0.1942, 0.6405], ["I", "2a", 0.3204, 0, 0.9272], ["I", "2a", 0.8759, 0, 0.2753], ["I", "4b", 0.0101, 0.3067, 1.0202], ["I", "4b", 0.4606, 0.3086, 0.4961], ["I", "4b", 0.4777, 0.0943, 0.4646]], "relaxed_in": "r²SCAN+rVV10", "starting_structure": "a calculated one from the Materials Project"}, "values": {"electronic_permittivity": 4.07, "refractive_index": 2.02, "principal_refractive_indices": [1.993, 2.004, 2.052], "birefringence": 0.059, "reflectance_below_the_gap": 0.114, "electronic_polarisability_Å3_per_formula_unit": 69.9, "electronic_permittivity_tensor": [[4.01, 0, 0.09], [0, 4.02, 0], [0.09, 0, 4.17]], "born_charges_e": [{"site": "Cs", "mean": 1.32, "tensor": [[1.35, -0.09, -0.05], [-0.05, 1.32, -0.07], [-0.13, -0.24, 1.3]]}, {"site": "Hg1", "mean": 2.28, "tensor": [[2.11, 0, 0.14], [0, 2.4, 0], [0.07, 0, 2.34]]}, {"site": "Hg2", "mean": 2.31, "tensor": [[2.29, 0.4, 0.06], [-0.45, 2.45, 0.04], [-0.01, 0.09, 2.2]]}, {"site": "I1", "mean": -1.07, "tensor": [[-0.83, 0, 0.14], [0, -0.79, 0], [0.18, 0, -1.6]]}, {"site": "I2", "mean": -1.08, "tensor": [[-1.04, 0, -0.33], [0, -1.02, 0], [-0.09, 0, -1.17]]}, {"site": "I3", "mean": -1.0, "tensor": [[-0.83, 0, -0.06], [-0.08, -0.75, 0.01], [0.04, 0.07, -1.43]]}, {"site": "I4", "mean": -1.39, "tensor": [[-1.86, -0.56, -0.07], [-0.5, -1.34, 0.23], [-0.14, 0.29, -0.97]]}, {"site": "I5", "mean": -1.31, "tensor": [[-1.07, -0.19, 0.15], [-0.27, -1.97, -0.24], [0.17, -0.23, -0.88]]}]}, "ground_state": {"method": "r²SCAN+rVV10", "program": "dft", "energy_above_hull_meV_per_atom": 0, "magnetic_order": "none"}, "notes_on_the_results": {"notes": ["The field's first k-mesh was too coarse, so HSE06's response is from a finer one."]}, "run_times": {"this_property": ["HSE06 single point (13 atoms, 12 k-points): 51 s on 16 vCPUs (Intel Xeon).", "HSE06 DFPT permittivity and Born charges with their ground state (13 atoms, 12 k-points): 21 min on 32 vCPUs (Intel Xeon).", "r²SCAN DFPT permittivity and Born charges with their ground state (13 atoms, 12 k-points): 91 s on 16 vCPUs (AMD EPYC).", "r²SCAN DFPT permittivity and Born charges with their ground state (13 atoms, 40 k-points, further k-points of its own for the field's response): 1.7 min on 16 vCPUs (Intel Xeon).", "HSE06 DFPT permittivity and Born charges with their ground state (13 atoms, 40 k-points, further k-points of its own for the field's response): 8.7 min on 32 vCPUs (Intel Xeon).", "Together these used 17 vCPU-hours."]}}